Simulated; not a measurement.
{"film": "amorphous In–Ga oxide (In:Ga = 1:1)", "defect": "one added H", "series": "Added H atoms in amorphous In–Ga oxide (In:Ga = 1:1), from site to site", "method": "Plane-wave PAW DFT in our DFT code, at the one k-point (¼, ¼, ¼) and at the film's own fixed lattice. r²SCAN found the structures, with the middle of a smooth cutoff at 330 eV in the searches and then at 540 eV. HSE06, DD-PBE0 and HISS are single points at those structures, at 510 eV. DD-PBE0 has 1/ε∞ = 0.275 of exact exchange, by the film's calculated ε∞, and HISS is a double range-separated hybrid. An even number of electrons was relaxed without spin, and then tested for a lower magnetic state in r²SCAN, but in the hybrids only at saddles with a narrow gap. \"HSE06, relaxed\" is no single point, but has each structure converged again in HSE06. At each charge DFT relaxed starting structures about the site, and for a full shell that stayed there a learned potential proposed more. The lowest form at the site was taken, which needn't be the lowest in the cell. Where hops were searched, it then settled, step by step, into any lower minimum that it reaches with its electrons kept, either over less than 0.2 eV or, if that minimum is no hop away, by a way no higher than its lowest hop. Values are for the settled form unless they say otherwise. H was searched throughout one sphere, of radius 3.5 Å about an O, so its forms lie at different places. At +1 it's a hydroxyl. At −1 it was searched as H⁻ on metal, and separately as a hydroxyl beside two electrons that metals trap within 4.2 Å of the H, and a level takes the lower of those in each method unless it says otherwise. That second search mostly began by drawing two metals together as the O between them made way. It had no learned potential, hops or settling, so how fast its form arises is unknown, and charge 0 wasn't started from it. A formation energy has the Fermi level at the conduction edge, counts O from ½O₂ and H from ½H₂ at rest, and has Kumagai and Oba's correction for a charge's images. A level (q/q′) is the Fermi level at which those charges tie. Levels are counted from the same method's conduction edge in the perfect cell, with its atoms at rest, so a negative one is in the gap and a positive one in the band. That edge is at Γ, from a 2×2×2 mesh. Electrons that spread over more than a quarter of the atoms are the band's, and give no value. Atoms' shares and charges, lengths and harmonic wavenumbers are r²SCAN's. A free energy adds the ideal gas and three modes for each atom that comes or goes, and no other change in the film's vibrations or edges. To see whether the glass itself had relaxed, each full shell's form was undone, with any missing O put back in the best of up to 25 holes. A form one hop away wasn't, and may include such a gain. It's the end of one of the lowest few hops, and others may end lower. In, Ga and Zn count as bonded to O within 2.65, 2.35 and 2.5 Å, and to H within 2.45, 2.2 and 2.25. A bond to O is broken or made if it passes that by 0.15 Å on both sides. Coordinates are in Å from the O, the vacant site, the H or the middle of two H.", "film's_making": "The film is modelled by 8 cubic, periodic and stoichiometric cells of 180 atoms, with no surface and no hydrogen of their own. A learned potential cooled each from a melt, at 10 K/ps from 1,900 to 700 K, at no pressure. r²SCAN relaxed the cells to zero pressure, though a cube keeps a shear stress of about 1 GPa, and aged them: it put a vacancy (neutral, and +2) or a proton at each O, or a hydride beside each metal atom, relaxed, undid that and relaxed again, and kept any form that was over 0.04 eV lower with no O–O or metal–metal bond. A wider search can still find lower ones. A sputtered or ALD film isn't made so, and its structure may differ.", "known_errors": "At 34 sites r²SCAN's search was repeated with twice the effort and another seed. Of their 60 forms, 49 kept their energy within 0.05 eV. Seven came out lower, by up to 0.4 eV (about 30% of r²SCAN's gap), and four higher, by up to 0.75. Forms in five compositions were relaxed again in cells eight times as large, in r²SCAN at the lower cutoff and with no new search. Some bare vacancies then gave their electrons to the band, and fell by 0.4 to 1.5 eV (30% of r²SCAN's gap or more), so the small cell can hold forms that a film wouldn't. They were all three neutral ones whose filled level lay within 0.3 eV of the conduction edge, three of 13 from there to 0.7, and seven of nine at +1 within 0.6, but none of 13 deeper forms. With electrons kept at the defect, 39 levels moved by 0.05 eV (root mean square; 4% of that gap), and 81 formation energies by 0.06, but 20 others, in which more than five atoms move over 0.5 Å, by 0.18 (15%). At the same structures, 16 r²SCAN levels differed in VASP by 0.04 eV, and 40 formation energies by 0.07 (root mean squares; 3 and 5% of the gap). From each method's conduction edge, 29 levels lay on average 0.57 eV higher in r²SCAN than in the RPA with G₀W₀'s edge, and 0.40 higher in HSE06 (19 and 14% of G₀W₀'s gap). DD-PBE0's and HISS's differed from the RPA's by 2 and 5% of it (root mean squares), though their gaps are 17% wider. Those tests were made before the hydroxyl was searched at −1. With about twice the starts its energy stayed within 0.05 eV at 17 of 24 sites, fell at six, by up to 0.3 eV (about 25% of r²SCAN's gap), and rose at one, by 0.4. A site then also starts from the whole cell's other minima, which lowered about one in eight, by a median of 0.3 eV and up to 1.2. Others may be missed by as much. In cells eight times as large, 20 forms with two electrons trapped beside one H were relaxed again too. Five of the nine whose filled level lay over r²SCAN's conduction edge or within 0.3 eV of it gave them to the band, but none of 11 deeper ones. With their electrons kept, their levels moved by 0.05 eV (root mean square; 3% of r²SCAN's gap). With the hydroxyl, 13 r²SCAN levels differed in VASP by 0.02 eV (2% of the gap), and 11 lay on average 0.57 eV over the RPA's, HSE06's 0.36 over, DD-PBE0's 0.04 under and HISS's 0.06 over (19, 12, 1 and 2% of G₀W₀'s gap). The correction for images puts its whole charge at the H, which by a model of two point charges lowers its level by about 0.02 eV.", "lab_check": "We found no measured thermodynamic level or formation energy of this defect in an amorphous film, so those and their trends with composition are unchecked. r²SCAN and HSE06 make H a shallow donor in crystalline ZnO, In₂O₃ and β-Ga₂O₃, as H or muonium is observed to be, while DD-PBE0 and HISS put its (+1/−1) level 0.3 eV under β-Ga₂O₃'s conduction edge. In dense amorphous InGaZnO₄ each method makes the lowest H⁺ stabler than the lowest H⁻ up to the conduction edge, in all eight cells, and in HSE06 no neutral atom was stable at any of 58 sites, as measured carriers and muons imply. A hydroxyl beside two trapped electrons, which was searched after that check, is stabler than the cell's lowest H⁺ at the edge in one of them in DD-PBE0 and HISS, and in none in r²SCAN or HSE06. With no bar set, H⁻'s filled level there (at the 50 or so sites where it stood out from the valence band) was on average 27% shallower in HSE06 than a measured state that grows with H but may be OH's, and 3 to 6% deeper in HISS and DD-PBE0. Five of hydrogen's harmonic wavenumbers in crystalline ZnO and In₂O₃ were 5.3% from measured ones in r²SCAN (root mean square, with the stretches' anharmonicity taken out), which just misses our bar of 5%. HSE06's gap of amorphous InGaZnO₄ is 21% under measured ones, and DD-PBE0's and HISS's are 8 to 9% over.", "cell": {"atoms": "In36 Ga36 O108", "side_Å": 13.21, "film's_density_g/cm³": 6.02}, "site": "cell 5, site 99, an O that was chosen at random, apart from its cell's others", "cell's_gap_eV": {"r²SCAN": 1.53, "HSE06": 2.55, "DD-PBE0": 3.49, "HISS": 3.51, "HSE06, relaxed": 2.64}, "calculated_static_permittivity_in_the_correction": 12.9, "charges": [{"charge": "+1", "starting_structures": "58, of which 13 went to another place or bonding", "hydrogen_is": "a hydroxyl", "hydrogen": [{"nearest_O_Å": 0.971, "next_O_Å": 2.14, "between_those_O_Å": 3.08, "nearest_O's_metals": "Ga at 2.03 Å (5 O), Ga at 2.10 Å (5 O), In at 2.31 Å (6 O)", "Bader_charge_e": 0.58}], "from_the_chosen_site_Å": 2.37, "film's_change": {"furthest_move": "O by 0.97 Å", "move_over_0.5_Å": "4 O, 1 In and 1 Ga", "bonds_broken": "2 In–O", "bonds_made": "1 In–O and 2 Ga–O"}, "atoms_within_3.5_Å_xyz": "H 0.00 0.00 0.00; O 0.88 0.35 0.21; O -2.12 -0.31 -0.01; O 0.69 -2.25 -0.62; Ga 2.23 -1.02 -0.41; O -1.05 2.25 -0.36; In -1.64 0.38 1.98; Ga -2.01 1.03 -1.31; Ga 1.46 0.20 2.23; O -0.02 -0.89 2.61; In 0.90 2.64 0.48; O 0.12 1.71 2.28; O -1.07 0.43 -2.75; O 2.31 0.09 -1.99; Ga 0.76 0.75 -3.04; O 2.92 -0.51 1.30", "H's_wavenumbers_cm⁻¹": [3605, 929, 768], "formation_energy_eV": {"r²SCAN": -0.62, "HSE06": -0.44, "DD-PBE0": -0.05, "HISS": -0.05, "HSE06, relaxed": -0.42}, "of_which_the_images'_correction_in_r²SCAN_eV": 0.11}, {"charge": "0", "searched_without": "any start from the hydroxyl beside trapped electrons, which with one electron may be a form too, and the lowest", "starting_structures": "2, of which 1 trapped their charge elsewhere in the film and 1 gave electrons to the conduction band", "no_form": "r²SCAN found none here, and the hybrids weren't tried."}, {"charge": "−1", "searched_as": "H⁻ on metal", "starting_structures": "45, of which 9 went to another place or bonding and 6 gave electrons to the conduction band", "hydrogen_is": "H on metal", "hydrogen": [{"nearest_O_Å": 2.363, "its_metals": "Ga at 1.74 Å (4 O), In at 1.91 Å (5 O)", "Bader_charge_e": -0.43}], "from_the_chosen_site_Å": 4.32, "film's_change": {"furthest_move": "O by 0.28 Å"}, "atoms_within_3.5_Å_xyz": "H 0.00 0.00 0.00; Ga 1.07 1.24 0.58; In 0.34 -1.60 0.99; O 1.07 0.10 2.10; O -0.13 -0.33 -2.36; O 2.13 0.88 -0.94; O -0.30 2.51 0.13; O -1.76 -1.85 0.47; O 1.54 -2.19 -0.75; Ga 1.80 -0.58 -2.24; Ga -1.69 2.22 -1.08; O -2.77 0.80 -0.83; In -3.36 -0.40 0.90", "H's_wavenumbers_cm⁻¹": [1377, 1267, 738], "highest_filled_Kohn–Sham_level_with_over_8%_on_H,_where_near_or_over_the_valence_edge_eV": {"r²SCAN": -0.92, "HSE06": -1.71, "DD-PBE0": -2.6, "HISS": -2.44, "HSE06, relaxed": -1.79}, "formation_energy_eV": {"r²SCAN": 1.62, "HSE06": 1.49, "DD-PBE0": 1.09, "HISS": 1.14, "HSE06, relaxed": 1.45}, "of_which_the_images'_correction_in_r²SCAN_eV": 0.11, "a_lower_form_one_hop_away": {"hop": "H moves among the metals", "barrier_in_r²SCAN_eV": 0.5, "formation_energy_eV": {"r²SCAN": 1.42, "HSE06": 1.33, "DD-PBE0": 0.94, "HISS": 1.07, "HSE06, relaxed": 1.3}}, "to_add_for_a_free_energy_eV": {"for its H, against 0.05 bar of H₂": {"100 °C": 0.33}}}, {"charge": "−1", "searched_as": "a hydroxyl beside two trapped electrons", "starting_structures": "96, of which 55 gave electrons to the conduction band, 7 went to another place or bonding and 9 trapped their charge elsewhere in the film", "hydrogen_is": "a hydroxyl", "hydrogen": [{"nearest_O_Å": 1.007, "next_O_Å": 1.6, "between_those_O_Å": 2.61, "nearest_O's_metals": "Ga at 1.92 Å (4 O), In at 2.14 Å (5 O)", "Bader_charge_e": 0.62}], "trapped_electrons": {"of_the_highest_filled_level": "Ga with 3 O has 25% (and gains 0.73 e), In with 4 O has 15% (and gains 0.43 e)", "closest_of_those_metals": "Ga–In at 2.67 Å, against 3.31 in the perfect film"}, "from_the_chosen_site_Å": 3.44, "film's_change": {"furthest_move": "O by 1.69 Å", "move_over_0.5_Å": "5 O and 4 In", "bonds_broken": "6 In–O and 2 Ga–O", "bonds_made": "4 In–O and 1 Ga–O"}, "atoms_within_3.5_Å_xyz": "H 0.00 0.00 0.00; O -0.15 0.00 1.00; O 0.13 0.00 -1.60; Ga -1.68 0.28 -1.51; Ga -1.71 0.99 1.52; In 1.79 0.52 1.72; O -2.08 1.50 -0.21; O -0.36 -2.90 -0.92; O 2.29 -1.91 -0.77; O 2.00 1.98 -1.27; In 0.95 -2.91 0.75; In 0.73 -1.92 -2.40; O 1.83 -1.53 2.09; O -2.77 -1.24 -1.38; In 0.47 2.12 -2.67", "H's_wavenumbers_cm⁻¹": [2849, 1344, 915], "trapped_electrons'_Kohn–Sham_level_eV": {"r²SCAN": -0.44, "HSE06": -1.03, "DD-PBE0": -1.88, "HISS": -1.6, "HSE06, relaxed": -1.09}, "formation_energy_eV": {"r²SCAN": 1.12, "HSE06": 0.88, "DD-PBE0": 0.46, "HISS": 0.44, "HSE06, relaxed": 0.87}, "of_which_the_images'_correction_in_r²SCAN_eV": 0.09, "relaxed_at_+1,_in_r²SCAN_at_the_lower_cutoff": {"over_the_form_given_at_+1_eV": 1.22, "film's_furthest_atom_from_its_first_place_Å": 1.49}}], "level_(+1/−1)_from_the_conduction_edge_eV": {"r²SCAN": 0.87, "HSE06": 0.66, "DD-PBE0": 0.26, "HISS": 0.25, "HSE06, relaxed": 0.64}, "that_level_with_each_form_at_−1_eV": {"searched as H⁻ on metal": {"r²SCAN": 1.12, "HSE06": 0.96, "DD-PBE0": 0.57, "HISS": 0.6, "HSE06, relaxed": 0.94}, "searched as a hydroxyl beside two trapped electrons": {"r²SCAN": 0.87, "HSE06": 0.66, "DD-PBE0": 0.26, "HISS": 0.25, "HSE06, relaxed": 0.64}}, "that_level_with_the_lower_forms_one_hop_away_eV": {"r²SCAN": 0.87, "HSE06": 0.66, "DD-PBE0": 0.26, "HISS": 0.25, "HSE06, relaxed": 0.64}, "stable_charge_at_the_conduction_edge,_before_any_hop": {"r²SCAN": "+1", "HSE06": "+1", "DD-PBE0": "+1", "HISS": "+1", "HSE06, relaxed": "+1"}, "those_methods_agree_on_it": true, "notes": ["At charge +1, the film doesn't go back once the defect is undone, but in r²SCAN stays 0.07 eV over where it began.", "In the first form at −1, it settled outside the places or the bonding that were searched, and the values are for where it went.", "In the second form at −1, the film doesn't go back once the defect is undone, but in r²SCAN stays 1.58 eV over where it began."], "note_on_the_runs": "A run of rough relaxations has up to four, with the time of all and the steps of the longest.", "run_times": ["rough r²SCAN relaxations of a search, in our DFT code, 33 runs (180 to 181 atoms): 52 to 777 s each on 8 vCPUs (AMD EPYC, Intel Xeon).", "relaxations with a learned potential, and not DFT, 2 runs (181 atoms): 4 to 6 s each on one shared H100.", "r²SCAN relaxation and single point, in our DFT code, 6 runs (180 to 181 atoms): 203 to 322 s each on 8 vCPUs (AMD EPYC, Intel Xeon).", "single points in HSE06, DD-PBE0, HISS, with the search for lower states, in our DFT code, 3 runs (180 to 181 atoms): 39 to 48 s each on one H200.", "HSE06 relaxation and single point, in our DFT code, 3 runs (180 to 181 atoms): 20 to 33 s each on one H200.", "r²SCAN force constants by finite differences, in our DFT code, 3 runs (181 atoms): 383 to 1,205 s each on 8 vCPUs (AMD EPYC, Intel Xeon).", "the molecule H₂ in each method, in our DFT code (2 atoms): 149 s on 8 vCPUs (AMD EPYC).", "rough r²SCAN relaxations of a search, in our DFT code, 26 runs (180 to 181 atoms): 274 to 2,868 s each on 4 vCPUs (AMD EPYC, Intel Xeon).", "single points in HSE06, DD-PBE0, HISS, with the search for lower states, in our DFT code (181 atoms): 1,047 s on 16 vCPUs (AMD EPYC).", "HSE06 relaxation and single point, in our DFT code (181 atoms): 614 s on 16 vCPUs (AMD EPYC).", "single points in r²SCAN, HSE06, DD-PBE0, HISS, with the search for lower states, in our DFT code (180 atoms): 144 s on one H200.", "single points in HSE06, with the search for lower states, in our DFT code (180 atoms): 40 s on one H200."]}